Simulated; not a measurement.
{"molecule": "SiFCl2Br", "what": "The cross section and rate for the ionisation of bromodichlorofluorosilane by electrons, with its polarisability, in the gas", "formula": "BrCl2FSi", "about": "Each species is calculated as one molecule in vacuum, in its lowest form found. Molecules are chosen to fill series, and some have never been made.", "series": ["The ions of SiCl2BrX, in the gas", "The ions of SiFBrX2, in the gas", "The ions of SiFCl2X, in the gas", "The ions of SiFClₙBr, in the gas"], "method": {"structure": "The lowest form found of the neutral, a singlet, from starts that the learned potential OrbMol-v2 proposed. It was relaxed in ωB97X-D3(BJ), in PySCF.", "cross_section": "The binary-encounter-Bethe (BEB) model of Kim and Rudd (Phys. Rev. A 50, 3954), a formula with no fitted constant, on the binding and kinetic energies of Hartree–Fock orbitals from PySCF 2.15.1. Those are in def2-TZVP. The level with the largest share (94%) of the orbital that ωB97X-D3(BJ)'s ion lacks is moved to ωB97M-V's vertical ionisation energy, as is any that lies above that, and the others keep Hartree–Fock's energies, which are often too deep. The rates depend strongly on those levels, so they're rougher than the peak. It's the total over all the ions that a collision gives, but leaves out excitation followed by autoionisation. Orbitals of like energies are listed together. Atoms beyond Ne have that basis uncontracted, and SBKJC core potentials, after Huo and Kim (Chem. Phys. Lett. 319, 576). Ionisation from those cores is left out.", "on_G₀W₀'s_levels": "The same sum, on ωB97X-D3(BJ)'s orbitals in that basis, with their binding energies from PySCF's G₀W₀ (density-fitted, by analytic continuation), and with no level moved. Each estimates a band of the photoelectron spectrum, without spin–orbit coupling, though beyond about 20 eV a real band often breaks up into satellites. Levels that DFT puts deeper than 40 eV only keep DFT's energies, and are marked so. A level's make-up is Löwdin's, in the free atoms' orbitals.", "dipole_and_polarisability": "ωB97M-V without its VV10 term, in PySCF, with all electrons in x2c-TZVPPall and diffuse functions. The polarisability is the electronic part alone, from the dipole in small static fields."}, "checks_against_measurements": ["On 13 measured peak cross sections of main-group molecules (etchants, CO2 and halides of Si, Ga, Ge and Sn), BEB on Hartree–Fock's levels is off by a mean of 1.54 Å² (20.6%), and it misses the limits that were set beforehand (20% in values, 50% in their differences, and 85% of those with the right sign). Its mean signed error is -9.8%, and its largest is 3.71 Å². Its differences between related molecules are 38% off, and 10 of the 11 that are clearly not zero have the right sign. On those 13, BEB on G₀W₀'s levels is off by 22.7%, and misses the limits too. On 7 more (alcohols, oxides of nitrogen and C2H2), which are too few to judge, the two are off by 12.5% and 20.6%, or 16.1% and 19.5% with a rough value for SiMe4.", "The rates, and the cross sections away from the peak, aren't checked.", "On 240 measured photoelectron bands up to 20 eV, of 50 small closed-shell molecules with no metal (matched in order), G₀W₀ is off by a mean of 0.24 eV (1.6%) and at most 1.0 eV, which passes the limit of 3% that was set beforehand. On 58 measured first bands of closed shells, many with heavy atoms, G₀W₀ is off by a mean of 0.15 eV (1.3%) and at most 0.5 eV, which passes the limit of 3% that was set beforehand. Radicals' aren't checked.", "On 16 measured polarisabilities (of hydrides, halides, three metallocenes and OsO4), ωB97M-V is off by a mean of 0.31 Å³ (3.6%), which passes the limit of 6% that was set beforehand, as do its trends. Its mean signed error is -2.2%, and its largest is 0.93 Å³. Its differences between related molecules are 11% off, and 23 of the 23 that are clearly not zero have the right sign."], "vertical_ionisation_energy_eV": {"ωB97M-V": 11.43, "PBE0-D3(BJ)": 11.17, "r²SCAN-D4": 10.96, "B2GP-PLYP-D3(BJ)": 11.47, "CCSD(T)": 11.57}, "Hartree–Fock_orbitals_[binding_eV,kinetic_eV,electrons]": [[12.1, 20.1, 2, "moved to the ionisation energy"], [12.3, 19.8, 2], [13.3, 24.9, 2], [13.6, 23.1, 4], [14.2, 23.8, 2], [15.3, 23.6, 2], [15.7, 28.0, 2], [18.0, 31.2, 2], [19.3, 75.6, 4], [21.6, 64.1, 2], [29.1, 13.4, 2], [30.6, 14.9, 2], [31.4, 13.5, 2], [44.3, 102.1, 2], [716.3, 1013.4, 2]], "BEB_cross_section_Å²": {"12 eV": 0.0678, "15 eV": 1.1, "20 eV": 3.92, "30 eV": 8.05, "50 eV": 11.5, "70 eV": 12.3, "100 eV": 12.0, "200 eV": 9.53, "500 eV": 5.59, "1000 eV": 3.38}, "its_peak": {"eV": 75, "Å²": 12.3}, "BEB_rate_coefficient_for_Maxwellian_electrons_m³_per_s": {"kT = 2 eV": {"value": 1.5e-16, "with_the_methods'_highest_and_lowest_ionisation_energies": [1.4e-16, 1.7e-16]}, "kT = 3 eV": {"value": 1.6e-15, "with_the_methods'_highest_and_lowest_ionisation_energies": [1.6e-15, 1.8e-15]}, "kT = 5 eV": {"value": 1.3e-14, "with_the_methods'_highest_and_lowest_ionisation_energies": [1.3e-14, 1.4e-14]}, "kT = 10 eV": {"value": 7.8e-14, "with_the_methods'_highest_and_lowest_ionisation_energies": [7.8e-14, 8e-14]}}, "on_G₀W₀'s_levels": {"G₀W₀_levels_[binding_eV,kinetic_eV,electrons,make-up]": [[11.7, 21.1, 4, "78% Br 4p"], [12.6, 26.1, 2, "94% Cl 3p"], [13.0, 23.7, 4, "72% Cl 3p, 24% Br 4p"], [13.5, 25.4, 2, "84% Cl 3p"], [14.4, 31.7, 2, "41% Cl 3p, 29% Br 4p"], [14.8, 37.8, 2, "65% Cl 3p, 22% F 2p"], [16.9, 51.6, 2, "48% F 2p, 32% Cl 3p"], [16.9, 61.4, 4, "66% F 2p"], [19.4, 51.7, 2, "50% F 2p"], [25.0, 13.8, 2, "76% Br 4s"], [26.0, 15.1, 2, "84% Cl 3s"], [26.8, 13.7, 2, "69% Cl 3s"], [38.2, 102.0, 2, "85% F 2s"], [674.5, 1012.8, 2, "100% F 1s", "DFT's"]], "BEB_cross_section_Å²": {"12 eV": 0.0682, "15 eV": 1.45, "20 eV": 4.6, "30 eV": 9.12, "50 eV": 12.8, "70 eV": 13.6, "100 eV": 13.2, "200 eV": 10.4, "500 eV": 6.09, "1000 eV": 3.68}, "its_peak": {"eV": 74, "Å²": 13.6}, "BEB_rate_coefficient_for_Maxwellian_electrons_m³_per_s": {"kT = 2 eV": 1.9e-16, "kT = 3 eV": 2e-15, "kT = 5 eV": 1.6e-14, "kT = 10 eV": 8.9e-14}, "agreement": "Its first level, at 11.62 eV, is 1% above ωB97M-V's vertical ionisation energy without its spin–orbit shift. Its peak is 10% above that on Hartree–Fock's levels, and its rate at kT = 3 eV is 21% above theirs."}, "in_ωB97M-V": {"dipole_moment_D": 0.62, "mean_polarisability_Å³": 10.5}, "atoms_in_ωB97X-D3(BJ)_Å": "Si 0.000 0.000 0.000; F -0.176 1.176 -1.041; Cl -1.053 0.457 1.654; Cl 1.956 -0.169 0.443; Br -0.740 -1.835 -0.896", "run_times": ["ωB97X-D3(BJ) relaxations of a neutral species, with its vibrations, and its single points in four functionals and with spin–orbit coupling, and its ions at that structure, its Hartree–Fock orbitals and its dipole in small fields, in PySCF (5 atoms): 459 s on 4 vCPUs (AMD EPYC).", "ωB97X-D3(BJ) single points of a neutral and its cation, with the neutral's Hartree–Fock orbitals and G0W0 levels, in PySCF (5 atoms): 40 s on 4 vCPUs (AMD EPYC)."]}